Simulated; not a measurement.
{"formula": "Cs2Mg3S4", "space_group": "Ibam", "property": "refractive index and optical absorption", "method": {"name": "r²SCAN+rVV10 by independent particles, moved to HSE06's gap, without excitons, local fields, phonons or spin–orbit coupling", "program": "dft", "known_error": "In our tests on 54 crystals with direct gaps over 1.2 eV, it missed the refractive index measured below the gap by 3% on average, while Abbe numbers were about a quarter too high, and absorption near the edge was often only half the measured."}, "notes": ["Coordinates of k are in the reciprocal axes of the conventional cell.", "The remaining notes are on the crystal's structure and ground state.", "The gap in r²SCAN+rVV10 is typically 20 to 30% too narrow, by our tests."], "structure": {"cell": {"a": 6.059, "b": 11.521, "c": 14.206}, "sites": [["Cs", "8j", 0.2331, 0.3816, 0], ["Mg", "4a", 0, 0, 0.25], ["Mg", "8g", 0, 0.2748, 0.25], ["S", "16k", 0.2172, 0.1349, 0.1537]], "relaxed_in": "r²SCAN+rVV10", "starting_structure": "a calculated one from the Open Quantum Materials Database"}, "values": {"refractive_index_at_long_wavelengths": 1.93, "electronic_permittivity": 3.72, "refractive_index_at_589_nm": 1.98, "birefringence_at_long_wavelengths": 0.002, "birefringence_at_589_nm": 0.002, "abbe_number": 26, "onset_of_direct_absorption_at_1_per_μm_eV": 4.82, "onset_above_band_gap_eV": 0.28, "onset_of_direct_absorption_at_10_per_μm_eV": 5.34, "direct_absorption_at_589_nm_per_μm": 0, "efficiency_of_an_ideal_solar_cell_0.5_μm_thick_by_direct_absorption_percent": 0.0}, "ground_state": {"method": "r²SCAN+rVV10", "program": "dft", "energy_above_hull_meV_per_atom": 0, "magnetic_order": "none"}, "notes_on_the_results": {"notes": ["Every transition is moved up by 0.62 eV, which makes the least direct gap 4.58 eV, as in HSE06. The band gap in HSE06 is 4.53 eV, and without phonons nothing is absorbed between the two.", "The transition across r²SCAN+rVV10's least direct gap, at the zone-boundary point k = (0, 0, 1), is forbidden or nearly so: its Kane energy 2|p|²/m is under 0.01 eV. The first transition at that point whose mean Kane energy is 1 eV or more lies 0.69 eV higher.", "The polarisations' onsets lie close together: their spread, from where one reaches 1 per μm to where all do, is 0.06 eV.", "Up to 12 eV, the mean ε₂, smoothed by 0.1 eV, has peaks of 7.0 at 6.5 eV and 6.2 at 8.4 eV.", "The onsets share the error of HSE06's gap. In our tests on crystals other than halides to which it gave 4 to 6 eV, HSE06 missed 14 measured band gaps by 0.4 eV on average, nearly always too narrow, and 28 edges of absorption by as much, either way."]}, "run_times": {"this_property": ["HSE06 single point with band energies (18 atoms, 12 k-points, bands at 4 k-points): 18 s on 16 vCPUs (Intel Xeon).", "r²SCAN+rVV10 single point with independent-particle optics (18 atoms, 45 k-points, 161 bands, k·p interpolation between the k-points): 2.0 min on 4 vCPUs (Intel Xeon).", "r²SCAN+rVV10 single point with independent-particle optics (18 atoms, 45 k-points, 1 k-point for the optics, 44 empty bands): 58 s on 4 vCPUs (Intel Xeon).", "Together these used 17 vCPU-minutes."]}}